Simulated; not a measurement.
{"formula": "BaBi4Ti4O15", "space_group": "I4/mmm", "property": "refractive index and optical absorption", "method": {"name": "r²SCAN with spin–orbit coupling, by independent particles, with the shift that would give HSE06's gap without the coupling, and without excitons, local fields or phonons", "program": "dft", "known_error": "In our tests it missed 15 measured gaps of compounds of Tl, Pb or Bi by 0.4 eV on average, mostly too low, and eight refractive indices were 4% too high."}, "notes": ["Each transition is smeared by 0.1 eV, which limits how well an onset is placed.", "The onsets share the error of HSE06's gap. In our tests on 25 oxides of early transition metals to which it gave 2 to 4 eV, HSE06 missed the measured gap, mostly an edge of absorption, by 0.4 eV on average, and was usually too wide.", "The remaining notes are on the crystal's structure and ground state.", "With spin–orbit coupling a gap in r²SCAN is usually too narrow, so it needn't be nearer the real one than the gap without."], "values": {"refractive_index_at_long_wavelengths": 2.51, "electronic_permittivity": 6.32, "refractive_index_at_589_nm": 2.64, "refractive_index_at_589_nm_by_polarisation": {"across c": 2.66, "along c": 2.6}, "birefringence_at_long_wavelengths": 0.055, "birefringence_at_589_nm": 0.069, "abbe_number": 16, "onset_of_direct_absorption_at_1_per_μm_eV": 3.56, "onset_above_band_gap_eV": 0.87, "onset_of_direct_absorption_at_10_per_μm_eV": 3.96, "direct_absorption_at_589_nm_per_μm": 0, "efficiency_of_an_ideal_solar_cell_0.5_μm_thick_by_direct_absorption_percent": 1.3}, "structure": {"cell": {"a": 3.866, "c": 40.35}, "sites": [["Ba", "2a", 0, 0, 0], ["Bi", "4e", 0, 0, 0.1038], ["Bi", "4e", 0, 0, 0.2192], ["Ti", "4e", 0, 0, 0.3477], ["Ti", "4e", 0, 0, 0.449], ["O", "2b", 0, 0, 0.5], ["O", "4d", 0, 0.5, 0.25], ["O", "4e", 0, 0, 0.3038], ["O", "4e", 0, 0, 0.4017], ["O", "8g", 0, 0.5, 0.0515], ["O", "8g", 0, 0.5, 0.1429]], "relaxed_in": "r²SCAN", "starting_structure": "a calculated one from the Alexandria database"}, "ground_state": {"method": "r²SCAN", "program": "dft", "energy_above_hull_meV_per_atom": 54, "magnetic_order": "none"}, "notes_on_the_results": {"notes": ["Every transition is moved up by 0.96 eV, which without the coupling would make the least direct gap 3.51 eV, as in HSE06. The coupling narrows r²SCAN's least direct gap by 0.41 eV, to 2.15 eV, which the shift makes 3.10 eV. It narrows r²SCAN's band gap by 0.37 eV, and the same change turns the 3.07 eV in HSE06 into 2.70 eV.", "Direct absorption that is under 1 per μm, but can still matter in a thick piece, begins at the least direct gap of 3.10 eV.", "Some polarisation reaches 1 per μm at 3.36 eV, and at 3.61 eV all of them do, a spread of 0.26 eV. By axis, it is first reached at 3.61 eV across c and 3.36 eV along c.", "Up to 10 eV, the mean ε₂, smoothed by 0.1 eV, has peaks of 10 at 5.7 eV, 7.4 at 7.0 eV and 7.4 at 7.9 eV.", "Sunlight (AM1.5G) offers 4.0 mA/cm² above the band gap of 2.70 eV, of which a film 500 nm thick on a mirror, with no reflection at its front, absorbs 0.6 by direct transitions. With only the radiative loss of a perfect absorber with that gap, a film's efficiency would be 1.3%. With so indirect a gap a real film also absorbs with a phonon's help, as silicon does, and could be far more efficient.", "Without the coupling, by the same functional and shift, absorption would reach 1 per μm at 3.78 eV, which is 0.71 eV above its band gap of 3.07 eV; the index at 589 nm would be 2.56; the Abbe number would be 19.4; a film's efficiency would be 0.4%.", "The remaining notes are on the crystal's structure and ground state.", "Without spin–orbit coupling, a wide gap in r²SCAN of an oxide of Bi is typically within about 10% of the measured edge of absorption."]}, "run_times": {"this_property": ["r²SCAN single point, 2 runs (24 atoms): 12 s (49 k-points) and 18 s (121 k-points) on 4 vCPUs (AMD EPYC).", "HSE06 single point with band energies (24 atoms, 49 k-points, bands at 4 k-points): 28 s on 16 vCPUs (AMD EPYC).", "r²SCAN+SOC single point with band energies (24 atoms, 49 k-points, with a search for the band edges over many further k-points): 43 s on 16 vCPUs (AMD EPYC).", "r²SCAN+SOC single point with independent-particle optics (24 atoms, 49 k-points, 3,136-point k-mesh for the optics, 394 bands): 17 min on 16 vCPUs (AMD EPYC).", "r²SCAN single point with independent-particle optics (24 atoms, 49 k-points, 3,136-point k-mesh for the optics, 197 bands): 1.9 min on 16 vCPUs (AMD EPYC).", "r²SCAN single point with independent-particle optics (24 atoms, 49 k-points, 197 bands, k·p interpolation between the k-points): 1.8 min on 4 vCPUs (AMD EPYC).", "Together these used 5.5 vCPU-hours."]}}